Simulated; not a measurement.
{"formula": "Mn3O4F2", "space_group": "P2_1/c", "property": "magnetic ground state among collinear orders", "method": {"name": "r²SCAN+U (U = 1.7 eV on Mn)", "program": "dft", "known_error": "On oxides and halides with a U in our tests, it told rightly whether a magnet has a net moment or is an antiferromagnet in 158 of 184, missed measured ordered moments by 0.3 μB on average, and gave an order to 10 of 11 that really have none. Its competing phases and elements may have used any of our builds. Put on one zero, their energies agreed within 0.13 meV per atom in nine of ten, but about one magnetic run in fifty ended in another state."}, "notes": ["The moments are spins alone, and a site's is that within a sphere whose radius is about 0.4 of its atom's shortest bond.", "A label such as Mn1 counts that element's sites, in the structure's order.", "The polarisation is averaged over about 0.1 eV."], "caution": "Some of these results are doubtful; see the notes after them.", "values": {"magnetic_order": "ferromagnetic", "kind_of_order_is_decided_in_this_method": true, "net_moment_μB_per_formula_unit": 11.0, "magnetisation_T": 1.38, "site_moments_μB": {"Mn1": [3.47, 3.42], "Mn2": [3.26, 2.79], "O1": -0.05, "O2": -0.04, "F": 0.04}, "spin_polarisation_at_fermi_level_percent": 100, "whole_band_gap_of_the_insulating_spin_eV": 3.02, "list_of_orders_from_another_structure_or_filling": [{"order": "parallel spins", "energy_meV_per_magnetic_atom": 0}, {"order": "spins opposed in none of the Mn2–Mn2 pairs at 2.92 Å, none of the Mn1–Mn2 pairs at 3.09 Å, 1/4 at 3.36 Å, 1/4 at 3.55 Å, 1/4 of the Mn2–Mn2 pairs at 3.77 Å and half of the Mn1–Mn1 pairs at 4.52 Å", "energy_meV_per_magnetic_atom": 36}, {"order": "spins opposed in none of the Mn2–Mn2 pairs at 2.92 Å, none of the Mn1–Mn2 pairs at 3.09 Å, half at 3.36 Å, half at 3.55 Å, half of the Mn2–Mn2 pairs at 3.77 Å and all of the Mn1–Mn1 pairs at 4.52 Å", "energy_meV_per_magnetic_atom": 58}, {"order": "spins opposed in all of the Mn2–Mn2 pairs at 2.92 Å, none of the Mn1–Mn2 pairs at 3.09 Å, none at 3.36 Å, all at 3.55 Å, all of the Mn2–Mn2 pairs at 3.77 Å and none of the Mn1–Mn1 pairs at 4.52 Å", "energy_meV_per_magnetic_atom": 61}]}, "structure": {"cell": {"a": 4.531, "b": 4.539, "c": 10.115, "beta": 116.61}, "sites": [["Mn", "2a", 0, 0, 0], ["Mn", "4e", 0.31, 0.0253, 0.3406], ["O", "4e", 0.0161, 0.17, 0.8288], ["O", "4e", 0.3113, 0.6966, 0.0015], ["F", "4e", 0.3798, 0.2351, 0.1797]], "relaxed_in": "r²SCAN+U (U = 1.7 eV on Mn)", "starting_structure": "a calculated one from the Materials Project"}, "ground_state": {"method": "r²SCAN+U", "program": "dft", "energy_above_hull_meV_per_atom": 52}, "notes_on_the_results": {"notes": ["By their coarse meshes of k-points, the list's energies can be several meV off.", "The runs in the list of orders had another structure, spin state or filling of the orbitals than the ground state, so their energies don't measure the coupling of its spins.", "Another structure of this formula, one from the Materials Project in space group P-1, lies 16 meV per atom below the crystal.", "This is the lowest state found from 13 collinear starts. The list's distances and energies, per Mn, are from rougher runs with fewer k-points, on the structure to which parallel spins first relaxed. With the two compared states relaxed and with the full k-points, the best other state of short period (spins opposed in none of the Mn2–Mn2 pairs at 2.92 Å, none of Mn1–Mn2 at 3.09 Å, half at 3.36 Å, half at 3.55 Å, half of Mn2–Mn2 at 3.77 Å and all of Mn1–Mn1 at 4.52 Å) lies 14.4 meV per Mn higher. An order that turns over less often, as with two layers up and two down, or unevenly, as with one spin in four, lies closer to parallel spins, at +10.6 meV per Mn with the full k-points, but isn't counted as the best other state. The gap depends on the magnetic order: on the k-points of the final runs in r²SCAN+U, an order with opposed spins at +14.4 meV per Mn has a gap of about 0.6 eV, where the given order has none. The list leaves out further states.", "Parallel spins end 10.4 meV per Mn lower from a later start than from their first one, which may come from another structure, other moments or another filling of the orbitals.", "A distortion to a lower symmetry strains the crystal by up to 1.5% and shifts atoms by up to 0.10 Å, which is averaged out in the structure that is given. Before that averaging, half of Mn2 has 4 O (2 at 1.85, 1 at 1.88 and 1 at 1.95 Å) and half has 4 O at 1.87 to 1.98 Å; half of Mn1 has 4 O (2 at 1.94 and 2 at 1.95 Å) and half has 4 O (2 at 1.91 and 2 at 2.00 Å).", "The electrons with a U may settle in several states, and this is the lowest that a search found in this cell.", "r²SCAN+U can leave a compound of trivalent Mn without a gap, and in another magnetic order, where the real one is an insulating antiferromagnet.", "It is a half-metal, with its gap in the minority spin.", "The crystal comes out as a metal with its U, which suits insulators: a U favours moments, and an order of charges or orbitals that would open a gap can be missed.", "The search for its ground state included starts in which octahedra of Mn had been given a Jahn–Teller distortion. Other distortions weren't searched for, so the crystal may be unstable against one.", "Only some of the orders were run again on the ground state's own structure, so another may lie closer.", "Its competing phases had fewer starts in their searches, so one with Mn may have a lower state too, which would raise the energy above the hull."]}}